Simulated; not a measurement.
{"material": "amorphous SiO₂/largely crystalline HfO₂ with an oxide layer of 50% Ge and 50% Pm", "family": "dipole layers between amorphous silica and largely crystalline hafnia", "design": {"dopant": "Pm", "codopant": "Ge", "share": 50}, "added_cations_1e14_per_cm2": {"Ge": 3.63, "Pm": 3.63}, "method": "Learned potentials made this structure. NEP89 quenched the two films, and PET-MAD relaxed them, and then, with every mass set to 25 u, melted the middle of the stack at 5000 K, held it at 3200 K for 4.5 ps, cooled it to 1400 K in 9 ps and then to 100 K, and relaxed it. r²SCAN in our DFT code at 500 eV (PAW, Γ point, dipole correction) then relaxed it for up to 12 steps, towards 0.12 eV/Å. Atoms tagged 0 stayed where the potentials put them, and those tagged 2 moved as one body. The undoped stacks' and crystalline oxides' values were calculated beforehand in our DFT code, with the same PAW files. A threshold shift is the vacuum step of a blank, which is the same stack with a layer of HfO₂, less this stack's. The learned potential is poor for open 4f shells, so it melted La in place of Pm, and only the DFT relaxation tells the two apart. There Pm is trivalent, with its 4f electrons held in the core, so their levels are left out of the gap.", "check_against_measurements": "This method missed its check: for six elements, differences between mean shifts were 0.32 V off, where 0.25 was allowed and predicting no change gives 0.44. That supports a large change's direction, and not its size. The other quantities are unchecked. No measured shift was compared for Ge. No measured shift was compared for Pm.", "limits": "There is no silicon channel, gate metal or fixed charge, and the layer was put at the interface by hand. The potentials have no explicit long-range electrostatics. PET-MAD's energies favour large dipoles more than r²SCAN's do, so it probably exaggerates differences between layers. The slab's free faces can set its gap. The melt's height is fixed by an assumed volume for each oxide, which the added thickness mostly repeats.", "note": "This is one small glass. Its step scatters from glass to glass by 0.6 to 1.2 V, depending on the layer, so only the mean of many is a prediction. A state's shares are as our DFT code divides it among the atoms, and another division would give other shares.", "caution": "Some of these results are doubtful; see the notes after them.", "zero_of_the_shifts": "The blank only adds HfO₂ to HfO₂, which should shift nothing, yet its vacuum step lies 0.26 ± 0.05 V from that of the stack with no layer, for an unknown cause. So the zero of these shifts is unsure by about that much, and those from the blank were mostly more negative than the measured ones. This layer's mean shift is negative from the blank and positive from the stack with no layer, so the calculation doesn't show which way it moves a threshold.", "threshold_shift_of_all_cells_V": {"mean": -0.233, "standard_error": 0.072, "cells": 126, "mean_from_the_stack_with_no_layer": 0.036}, "r2SCAN": {"vacuum_step_hafnia_less_silica_eV": -0.972, "slab_gap_eV": 4.431, "highest_filled_state_shares": {"Si": 0.01, "O": 0.94, "Hf": 0.04, "Ge": 0.0, "Pm": 0.01}, "lowest_empty_state_shares": {"Si": 0.01, "O": 0.47, "Hf": 0.48, "Ge": 0.01, "Pm": 0.03}, "threshold_shift_V": -0.629, "largest_force_left_eV_per_angstrom": 0.057, "dopants": {"Ge": {"effective_coordination_number": 4.36, "oxygen_bond_angstrom": 1.789, "share_of_its_oxygens_on_Si": 0.07, "share_of_its_oxygens_on_Hf": 0.67}, "Pm": {"effective_coordination_number": 5.41, "oxygen_bond_angstrom": 2.369, "share_of_its_oxygens_on_Si": 0.25, "share_of_its_oxygens_on_Hf": 0.7}}, "Si_O_Si_bridges": 45, "oxygens_on_one_Si": 6, "O_O_bonds": 0}, "structure_from_the_learned_potentials": {"cell_angstrom": [10.5, 10.5, 29.0], "elements": "Si Si Si Si O Si O O O O O O O O Si O Si O O O O Si Si O Si O Si Si O Si O Si O O Si O O Si Si O Si O O O Si O Si O O O O O O O O Si O O O Si O O O O O O Si O O O Si O O O O Hf Hf Hf O O Hf O Hf O Hf O O Hf O O Hf Hf O O Hf Hf O O Hf Hf O O O O Hf O O Hf O Hf O O Hf O O O O O O O Hf O O O O Hf Hf O O O O O Hf Hf O O O O O O O O Hf Hf O Ge Pm O O O Ge O O O O O O Ge O O O Ge O Pm Pm Pm", "tags": "1011010101001010100110011001000000101001000111001101111100101101010111101222222221111221111221211111112211122121212122121112112122111222121222221111111111111111111111", "positions_angstrom": [[5.458, 9.819, 11.884], [0.029, 0.477, 6.122], [8.446, 4.977, 12.894], [1.733, 0.725, 9.791], [0.359, 4.674, 5.483], [7.48, 2.599, 10.831], [9.82, 3.483, 7.505], [7.314, 5.242, 13.989], [0.684, 6.24, 7.693], [6.957, 9.168, 11.791], [0.181, 1.954, 5.471], [3.672, 9.9, 7.774], [10.424, 7.114, 10.074], [10.15, 7.222, 5.494], [4.837, 3.779, 9.422], [7.643, 7.976, 5.572], [10.437, 5.855, 9.054], [6.54, 6.491, 7.37], [8.519, 3.264, 5.202], [4.269, 8.758, 12.123], [9.439, 8.938, 11.767], [5.299, 6.483, 8.382], [2.772, 0.63, 7.173], [1.76, 4.468, 11.966], [8.223, 9.924, 11.156], [7.267, 3.893, 7.424], [9.726, 9.904, 8.643], [1.83, 3.678, 10.558], [4.418, 3.445, 7.873], [9.18, 8.419, 5.998], [9.658, 9.838, 5.323], [4.358, 3.107, 6.303], [4.987, 6.878, 5.291], [2.139, 1.494, 8.401], [9.944, 7.374, 11.611], [1.559, 10.446, 6.331], [9.136, 7.233, 17.712], [0.732, 6.16, 6.063], [6.57, 6.749, 5.782], [4.889, 7.979, 9.109], [3.713, 6.039, 5.954], [9.44, 8.628, 7.618], [3.912, 6.239, 7.558], [5.948, 2.833, 10.236], [4.176, 9.479, 9.318], [5.327, 7.808, 14.284], [8.556, 4.02, 8.379], [9.779, 0.637, 7.567], [6.064, 0.002, 18.455], [8.782, 6.265, 11.957], [2.232, 6.563, 5.561], [1.469, 2.062, 10.728], [5.473, 5.293, 9.467], [7.896, 1.088, 11.401], [8.481, 3.05, 9.658], [1.883, 5.853, 12.797], [7.074, 5.351, 5.131], [8.817, 5.601, 8.702], [7.767, 3.635, 12.093], [9.993, 3.36, 5.894], [0.748, 4.543, 9.659], [5.555, 0.173, 13.292], [3.708, 4.437, 5.606], [0.422, 10.26, 9.657], [3.584, 1.677, 6.214], [0.746, 6.992, 12.512], [7.146, 3.866, 5.8], [3.393, 3.744, 10.141], [5.237, 10.301, 10.31], [8.393, 9.868, 9.558], [3.896, 7.854, 13.431], [5.812, 2.971, 5.569], [0.382, 2.903, 20.155], [0.651, 6.594, 23.816], [7.655, 6.594, 23.809], [4.154, 10.475, 22.338], [5.904, 2.64, 23.439], [7.654, 10.477, 22.34], [5.904, 4.11, 22.046], [9.406, 6.639, 21.853], [9.403, 2.64, 23.445], [8.381, 2.037, 17.853], [6.022, 9.658, 15.074], [7.738, 2.67, 20.062], [0.826, 3.947, 18.442], [5.905, 6.638, 21.853], [9.404, 4.111, 22.055], [2.656, 6.725, 19.695], [0.518, 4.42, 16.408], [4.174, 5.468, 20.14], [9.511, 1.522, 19.664], [7.654, 5.225, 22.336], [7.65, 3.788, 23.866], [0.695, 5.907, 19.999], [0.654, 5.227, 22.341], [5.89, 6.777, 19.738], [2.728, 7.979, 18.1], [3.552, 2.755, 16.504], [3.089, 3.753, 14.871], [2.159, 1.356, 19.671], [1.792, 5.32, 14.322], [5.848, 5.469, 18.157], [2.4, 1.391, 21.856], [2.403, 9.363, 22.055], [7.403, 3.927, 18.414], [5.527, 2.951, 18.698], [2.383, 5.39, 18.107], [0.652, 10.478, 22.342], [5.906, 1.388, 21.856], [6.07, 1.456, 19.836], [2.4, 6.642, 21.858], [4.08, 5.253, 15.985], [4.154, 5.226, 22.337], [7.739, 0.124, 20.23], [4.156, 6.592, 23.811], [4.443, 3.266, 13.65], [9.403, 9.362, 22.05], [4.155, 3.785, 23.864], [1.35, 2.521, 14.666], [5.905, 9.36, 22.049], [4.1, 4.158, 17.85], [9.681, 0.101, 15.855], [4.578, 9.664, 16.339], [0.653, 1.345, 23.816], [4.128, 0.461, 20.146], [9.238, 6.447, 19.553], [2.404, 2.639, 23.442], [7.728, 7.931, 20.021], [7.652, 9.036, 23.866], [0.651, 9.037, 23.867], [8.783, 9.823, 18.049], [3.385, 6.469, 12.691], [4.218, 9.428, 18.374], [2.402, 7.89, 23.443], [4.154, 9.034, 23.865], [0.654, 3.788, 23.869], [0.538, 0.206, 20.215], [7.654, 1.345, 23.815], [2.666, 0.194, 18.094], [4.153, 1.343, 23.81], [2.404, 4.112, 22.052], [9.403, 1.391, 21.859], [5.904, 7.888, 23.439], [9.403, 7.889, 23.439], [2.756, 8.337, 14.444], [9.237, 8.771, 16.654], [6.492, 2.906, 14.337], [6.939, 3.992, 16.424], [7.534, 5.408, 20.129], [6.996, 0.896, 15.616], [7.359, 9.298, 18.933], [0.42, 8.59, 16.229], [9.857, 4.524, 13.57], [7.71, 8.555, 15.685], [2.82, 10.054, 10.126], [6.12, 8.101, 18.125], [9.016, 2.62, 15.119], [8.567, 1.347, 16.273], [0.594, 1.868, 17.947], [2.744, 3.15, 19.06], [9.344, 4.649, 18.539], [10.479, 3.609, 14.95], [4.291, 8.069, 20.01], [6.412, 6.291, 15.934], [1.538, 0.426, 16.152], [1.942, 6.9, 16.14]]}, "structure_after_r2SCAN": {"cell_angstrom": [10.5, 10.5, 29.0], "elements": "Si Si Si Si O Si O O O O O O O O Si O Si O O O O Si Si O Si O Si Si O Si O Si O O Si O O Si Si O Si O O O Si O Si O O O O O O O O Si O O O Si O O O O O O Si O O O Si O O O O Hf Hf Hf O O Hf O Hf O Hf O O Hf O O Hf Hf O O Hf Hf O O Hf Hf O O O O Hf O O Hf O Hf O O Hf O O O O O O O Hf O O O O Hf Hf O O O O O Hf Hf O O O O O O O O Hf Hf O Ge Pm O O O Ge O O O O O O Ge O O O Ge O Pm Pm Pm", "tags": "1011010101001010100110011001000000101001000111001101111100101101010111101222222221111221111221211111112211122121212122121112112122111222121222221111111111111111111111", "positions_angstrom": [[5.336, 9.742, 11.851], [0.029, 0.477, 6.122], [8.19, 5.057, 12.814], [1.713, 0.723, 9.787], [0.359, 4.674, 5.483], [7.383, 2.596, 10.808], [9.82, 3.483, 7.505], [7.055, 5.327, 13.909], [0.684, 6.24, 7.693], [6.854, 9.138, 11.74], [0.181, 1.954, 5.471], [3.672, 9.9, 7.774], [10.347, 7.158, 10.037], [10.15, 7.222, 5.494], [4.787, 3.79, 9.42], [7.643, 7.976, 5.572], [10.42, 5.877, 9.051], [6.54, 6.491, 7.37], [8.519, 3.264, 5.202], [4.141, 8.67, 12.062], [9.335, 8.954, 11.747], [5.299, 6.483, 8.382], [2.772, 0.63, 7.173], [1.646, 4.41, 11.987], [8.116, 9.926, 11.126], [7.267, 3.893, 7.424], [9.726, 9.904, 8.643], [1.78, 3.678, 10.559], [4.418, 3.445, 7.873], [9.18, 8.419, 5.998], [9.658, 9.838, 5.323], [4.358, 3.107, 6.303], [4.987, 6.878, 5.291], [2.139, 1.494, 8.401], [9.793, 7.385, 11.557], [1.559, 10.446, 6.331], [8.819, 7.311, 17.634], [0.732, 6.16, 6.063], [6.57, 6.749, 5.782], [4.87, 7.968, 9.104], [3.713, 6.039, 5.954], [9.44, 8.628, 7.618], [3.912, 6.239, 7.558], [5.864, 2.796, 10.192], [4.137, 9.455, 9.306], [5.059, 7.814, 14.297], [8.556, 4.02, 8.379], [9.779, 0.637, 7.567], [5.599, 0.002, 18.283], [8.572, 6.315, 11.843], [2.232, 6.563, 5.561], [1.443, 2.059, 10.712], [5.459, 5.288, 9.462], [7.795, 1.086, 11.369], [8.424, 3.073, 9.674], [1.706, 5.832, 12.767], [7.074, 5.351, 5.131], [8.817, 5.601, 8.702], [7.548, 3.657, 12.069], [9.993, 3.36, 5.894], [0.714, 4.567, 9.666], [5.36, 0.116, 13.225], [3.708, 4.437, 5.606], [0.402, 10.264, 9.664], [3.584, 1.677, 6.214], [0.571, 6.954, 12.457], [7.146, 3.866, 5.8], [3.339, 3.786, 10.131], [5.175, 10.281, 10.291], [8.369, 9.883, 9.534], [3.68, 7.794, 13.377], [5.812, 2.971, 5.569], [-0.138, 2.845, 19.952], [0.14, 6.57, 23.65], [7.143, 6.57, 23.643], [3.643, 10.451, 22.172], [5.392, 2.616, 23.273], [7.142, 10.453, 22.174], [5.392, 4.086, 21.88], [8.895, 6.615, 21.687], [8.892, 2.615, 23.279], [7.973, 2.091, 17.707], [5.68, 9.719, 15.06], [7.238, 2.642, 19.909], [0.342, 3.967, 18.282], [5.394, 6.614, 21.687], [8.893, 4.087, 21.889], [2.166, 6.743, 19.518], [0.025, 4.533, 16.283], [3.677, 5.47, 19.934], [8.991, 1.461, 19.516], [7.143, 5.201, 22.17], [7.138, 3.763, 23.7], [0.223, 5.886, 19.876], [0.143, 5.203, 22.175], [5.416, 6.795, 19.575], [2.312, 7.963, 17.892], [3.034, 2.796, 16.484], [2.822, 3.759, 14.798], [1.652, 1.378, 19.51], [1.533, 5.33, 14.289], [5.424, 5.48, 18.014], [1.889, 1.367, 21.69], [1.891, 9.339, 21.889], [6.948, 3.934, 18.294], [5.059, 2.962, 18.544], [1.88, 5.434, 17.926], [0.14, 10.453, 22.176], [5.394, 1.363, 21.69], [5.559, 1.447, 19.673], [1.889, 6.618, 21.692], [3.754, 5.276, 15.908], [3.642, 5.202, 22.171], [7.225, 0.105, 20.077], [3.644, 6.568, 23.646], [4.218, 3.182, 13.676], [8.892, 9.338, 21.884], [3.643, 3.761, 23.698], [1.017, 2.562, 14.589], [5.393, 9.336, 21.883], [3.631, 4.214, 17.794], [9.317, 0.149, 15.755], [4.115, 9.799, 16.181], [0.142, 1.321, 23.65], [3.631, 0.463, 19.972], [8.775, 6.455, 19.43], [1.892, 2.615, 23.276], [7.232, 7.939, 19.863], [7.141, 9.012, 23.7], [0.139, 9.013, 23.701], [8.354, 9.877, 17.942], [3.228, 6.391, 12.629], [3.72, 9.46, 18.19], [1.891, 7.866, 23.277], [3.643, 9.01, 23.7], [0.143, 3.763, 23.703], [0.049, 0.177, 20.041], [7.143, 1.32, 23.649], [2.153, 0.181, 17.955], [3.642, 1.319, 23.645], [1.892, 4.088, 21.887], [8.892, 1.366, 21.693], [5.393, 7.864, 23.273], [8.891, 7.864, 23.273], [2.466, 8.193, 14.335], [8.898, 8.825, 16.562], [6.302, 3.03, 14.25], [6.574, 4.049, 16.273], [7.043, 5.41, 19.988], [6.636, 1.007, 15.476], [6.892, 9.296, 18.749], [0.072, 8.651, 16.08], [9.614, 4.603, 13.449], [7.352, 8.589, 15.637], [2.776, 10.028, 10.1], [5.681, 8.089, 17.91], [8.694, 2.655, 14.952], [8.216, 1.414, 16.132], [0.184, 1.918, 17.703], [2.245, 3.206, 18.996], [8.869, 4.685, 18.418], [10.154, 3.659, 14.827], [3.82, 8.081, 19.835], [6.014, 6.3, 15.861], [1.102, 0.568, 16.044], [1.498, 6.923, 16.007]]}, "notes_on_the_results": {"known_limit": "Where our DFT code holds a lanthanide's 4f shell in the core, it uses pslibrary's PAW files with an added f projector. That projector was set by agreement with VASP, so a repeat in VASP isn't wholly independent. "}, "run_times": ["melt and quench of 2 cells with the learned potential PET-MAD, 64 runs (166 atoms): 2,229 to 7,440 s each on 4 vCPUs (AMD EPYC, Intel Xeon).", "r²SCAN relaxation in our DFT code, 127 runs (166 atoms): 146 to 2,264 s each on 16 vCPUs (AMD EPYC, Intel Xeon).", "HSE06 single point in our DFT code, 4 runs (166 atoms): 524 to 1,050 s each on 16 vCPUs (AMD EPYC, Intel Xeon)."]}